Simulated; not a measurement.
{"formula": "BaNiIn", "space_group": "P2_1/m", "property": "optical response and colour of a metal", "method": {"name": "r²SCAN+rVV10", "program": "dft", "known_error": "In our tests on 21 metals, its reflectance near 633 nm missed the measured one by 4 percentage points in the median, but by 19 to 28 in copper, TiN and AuAl₂, and in an earlier test by 38 in VN."}, "notes": ["The spectrum is that of independent particles, without local fields or spin–orbit coupling. The free electrons' damping isn't calculated, but taken as 0.1 eV. The transitions between bands are smeared by 0.1 eV, and their lifetimes, which would smooth peaks and dips, are left out.", "A reflectance is a flat surface's at normal incidence, and the colour is that of its mirror reflection in daylight. They and ε are means over polarisations. The film is free-standing and has that mean ε, and the sunlight is AM1.5G. The sphere is far smaller than the wavelength, and a value for a range is a mean over photon energy.", "Local fields would change ε most for light polarised perpendicular to its layers.", "The lowest plasmon is taken as the first energy at which ε₁ rises through zero with an ε₂ under 2, or under 5 if that zero is sharp. The strongest peak of energy loss can lie far higher. Over 8 eV ε₁ often grazes zero, so the plasmon can be many eV wide, and another zero could have counted. Its energy hasn't been tested against measurement."], "values": {"unscreened_plasma_energy_of_free_electrons_eV": 2.91, "least_unscreened_plasma_energy_over_polarisations_eV": 1.93, "polarisation_of_plasmon_and_onset": "in the direction in which the crystal conducts best", "lowest_plasmon_eV": 9.74, "interband_onset_eV": null, "reflectance_percent": {"450 nm": 44, "550 nm": 52, "633 nm": 50, "650 nm": 50}, "permittivity_at_633_nm": {"ε1": -0.01, "ε2": 14}, "interband_ε2": {"0.5 eV": 51, "0.75 eV": 39, "1 eV": 25, "1.25 eV": 19, "1.5 eV": 16, "2 eV": 14, "3 eV": 7.5, "5 eV": 5.0}, "plasmonic_quality_−ε1/ε2_at_633_nm": 0.0, "colour_CIELAB": {"L*": 76, "a*": -3, "b*": 7, "C*": 7}, "sunlight_absorbed_by_an_opaque_piece_percent": 46, "daylight_through_a_10_nm_film_percent": 33, "width_of_hyperbolic_range_eV": 0.0, "absorption_of_a_small_sphere_in_water_um2_per_um3": {"400 to 700 nm": 25, "700 to 1350 nm": 7.5}, "mean_interband_ε2_from_800_to_2500_nm": 28}, "structure": {"cell": {"a": 4.956, "b": 4.337, "c": 7.973, "beta": 99.12}, "sites": [["Ba", "2e", 0.2157, 0.25, 0.3116], ["Ni", "2e", 0.8699, 0.25, 0.9906], ["In", "2e", 0.338, 0.25, 0.8733]], "relaxed_in": "r²SCAN+rVV10", "starting_structure": "a calculated one from the Alexandria database"}, "ground_state": {"method": "r²SCAN+rVV10", "program": "dft", "energy_above_hull_meV_per_atom": 94, "magnetic_order": "none"}, "notes_on_the_results": {"notes": ["The free electrons' plasma energy is 2.91 eV (3.4 along b, 3.2 along a and 1.9 perpendicular to the ab plane). The plasmon is given for light polarised in the direction in which the crystal conducts best. With the transitions between bands, the lowest plasmon lies at 9.74 eV, where that polarisation's ε₁ rises through zero and ε₂, with the free electrons' part, is 0.79.", "For light polarised in the direction in which the crystal conducts best, the ε₂ of the transitions between bands is already over 1 at 0.3 eV, the lowest energy that is looked at, so no onset is given. A clear window, in which it stays under 1 just above the plasmon, is looked for only where the plasmon lies under 5 eV.", "At 633 nm, by axis, ε is −4.0 + 11i at 3° from a, −3.1 + 15i along b and 7.0 + 16i nearly perpendicular to the ab plane. Depending on the polarisation, the reflectance runs from 45 to 53%, a contrast of 8 points.", "The absorption of a small sphere of it in water has no strong, clear peak between 0.5 and 5 eV, but rises to 87 μm² per μm³ by 5 eV. The sphere's plasmon needs ε₁ near −3.5 and a small ε₂.", "From 0.97 eV to 2.23 eV, ε₁ is negative for one polarisation and positive for another, and that is the widest of several such stretches. But to count as hyperbolic it has to be larger in size than ε₂ in both, and no such range is 0.05 eV wide. Within that stretch it comes nearest at 1.68 eV, where ε is −7.3 + 14i perpendicular to the bc plane and 6.6 + 13i along c.", "The remaining notes are on the crystal's structure and ground state.", "Another structure of this formula, one from Alexandria in space group C2/m, lies 8 meV per atom below the crystal."]}, "run_times": {"this_property": ["r²SCAN+rVV10 single point with independent-particle optics (6 atoms, 360 k-points, 180-point k-mesh for the optics, 109 bands, k·p interpolation between the k-points): 79 s on 4 vCPUs (AMD EPYC)."]}}